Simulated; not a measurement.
{"formula": "BaSrZnS3", "space_group": "Pnma", "property": "effective masses", "method": {"name": "r²SCAN+rVV10 without spin–orbit coupling or phonons, as the bare bands' conductivity masses, averaged over each edge's carriers at 300 K", "program": "The DFT code and BoltzTraP2 26.3.1", "known_error": "In our tests against HSE06 with spin–orbit coupling, r²SCAN's mean masses were 8% off for the electrons of 12 semiconductors and 13% off for the holes of nine, which were mostly too light."}, "notes": ["A carrier's mass is the harmonic mean over directions.", "The distance to the next band is the least at one k-point, among the states within 0.1 eV of the edge.", "The remaining notes are on the crystal's structure and ground state.", "The gap in r²SCAN+rVV10 is typically 20 to 30% too narrow, by our tests."], "structure": {"cell": {"a": 8.935, "b": 4.182, "c": 16.093}, "sites": [["Ba", "4c", 0.0745, 0.25, 0.2052], ["Sr", "4c", 0.2709, 0.25, 0.9554], ["Zn", "4c", 0.1354, 0.25, 0.6333], ["S", "4c", 0.1879, 0.25, 0.7758], ["S", "4c", 0.3583, 0.25, 0.5597], ["S", "4c", 0.4943, 0.25, 0.1007]], "relaxed_in": "r²SCAN+rVV10", "starting_structure": "a calculated one from the Open Quantum Materials Database"}, "values": {"electron_mass_mₑ": 0.47, "electron_masses_by_direction_mₑ": {"along b": 0.28, "along a": 0.57, "along c": 0.93}, "electron_density_of_states_mass_mₑ": 0.52, "effective_density_of_conduction_states_at_300_K_per_cm3": 9.5e+18, "conduction_bottom_at": "Γ", "distance_to_the_next_conduction_band_eV": 0.08, "hole_mass_mₑ": 1.5, "hole_masses_by_direction_mₑ": {"along c": 1.4, "along a": 1.5, "along b": 1.8}, "hole_density_of_states_mass_mₑ": 2.1, "effective_density_of_valence_states_at_300_K_per_cm3": 7.9e+19, "valence_top_at": "Γ", "distance_to_the_next_valence_band_eV": 0.0}, "ground_state": {"method": "r²SCAN+rVV10", "program": "dft", "energy_above_hull_meV_per_atom": 28, "magnetic_order": "none"}, "run_times": {"this_property": ["r²SCAN+rVV10 single point with band energies, 6 runs (24 atoms, 16 k-points): from 13 s (bands at 28 k-points) to 46 s (bands at 320 k-points) on 16 vCPUs (AMD EPYC), summing to 3.1 min.", "BoltzTraP2, band interpolation and Boltzmann transport (24 atoms, 10 bands, 596 irreducible k-points): 11 s on 4 vCPUs (AMD EPYC).", "Together these used 51 vCPU-minutes."]}}